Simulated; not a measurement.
{"formula": "Ag3InCl8", "space_group": "C2/m", "property": "relaxed structure and formation energy", "method": {"name": "r²SCAN+rVV10", "program": "dft", "known_error": "On layered crystals in our tests, it missed measured formation enthalpies by 0.08 eV per atom and volumes by 1.9% on average. Its competing phases and elements may have used any of our builds. Put on one zero, their energies agreed within 0.13 meV per atom in nine of ten, but about one magnetic run in fifty ended in another state."}, "notes": ["The hull is built from a list of measured and predicted phases of these elements, in the same method. Most of those were relaxed by a learned potential and then loosely by DFT, which in a few left the potential's cell as it was.", "In our tests the cohesive energies of 22 transition metals missed by 0.4 eV per atom on average, and a compound carries its elements' errors in proportion.", "The states at the Fermi level are averaged over about 0.1 eV.", "A label such as Ag1 counts that element's sites, in the structure's order.", "The formation energy is relative to fcc Ag, fcc In and Cl₂ molecules.", "Our list of phases has no other structure of this formula, so none was compared.", "Without a U, r²SCAN+rVV10 can turn an insulating oxide or halide with moments into a metal.", "r²SCAN+rVV10 can give a metal moments that are too large, or that the real one lacks, and can choose the wrong order."], "caution": "Some of these results are doubtful; see the notes after them.", "structure": {"cell": {"a": 12.713, "b": 7.337, "c": 6.979, "beta": 117.52}, "sites": [["Ag", "2a", 0, 0, 0], ["Ag", "4f", 0.25, 0.25, 0.5], ["In", "2b", 0, 0.5, 0], ["Cl", "4i", 0.2545, 0, 0.268], ["Cl", "4i", 0.2704, 0, 0.7826], ["Cl", "8j", 0.0096, 0.2534, 0.7593]], "relaxed_in": "r²SCAN+rVV10", "before_relaxation": {"source": "a calculated one from the Alexandria database", "space_group": "C2/m", "cell": {"a": 14.137, "b": 7.421, "c": 7.294, "beta": 119.15}, "sites": [["Ag", "2a", 0, 0, 0], ["Ag", "4f", 0.25, 0.25, 0.5], ["In", "2b", 0, 0.5, 0], ["Cl", "4i", 0.2442, 0, 0.269], ["Cl", "4i", 0.2847, 0, 0.7817], ["Cl", "8j", 0.0044, 0.2545, 0.765]]}}, "values": {"formation_energy_eV_per_atom": -0.874, "energy_above_hull_meV_per_atom": 27, "cohesive_energy_eV_per_atom": 2.76, "band_gap_eV": 0.0, "states_at_fermi_level_per_eV_per_atom": 0.46, "unenhanced_sommerfeld_coefficient_mJ_per_K2_per_mol_of_atoms": 1.08, "density_g_per_cm3": 4.15, "volume_Å3_per_atom": 24.05, "magnetic_order": "ferrimagnetic", "kind_of_order_is_decided_in_this_method": false, "net_moment_μB_per_formula_unit": 0.74, "dimensions_of_bonding": 2, "is_polar": false, "nearest_neighbours_Å": {"Ag–Cl": 2.46, "In–Cl": 2.51}, "neighbours": {"Ag1": "6 Cl (4 at 2.55 and 2 at 2.89 Å) [AgCl₆ octahedron, uneven bonds, angles 86 to 94°]", "Ag2": "6 Cl (2 at 2.46, 2 at 2.62 and 2 at 2.94 Å) [AgCl₆ octahedron, uneven bonds, angles 81 to 99°]", "In": "6 Cl (4 at 2.51 and 2 at 2.59 Å) [InCl₆ octahedron]", "Cl1": "3 Ag (2 at 2.46 and 1 at 2.89 Å, the nearest two 96° apart)", "Cl2": "1 In at 2.59 Å and 2 Ag at 2.62 Å", "Cl3": "1 In at 2.51 Å and 2 Ag at 2.55 and 2.94 Å"}, "shortest_distances_of_other_pairs_Å": {"Ag–Ag": 3.67, "Ag–In": 3.67}, "lowest_mixture_of_other_formulas": [{"formula": "Ag3Cl5", "space_group": "C2/m", "share_of_atoms": 0.667, "formation_energy_eV_per_atom": -0.621, "structure_is_by_analogy": true}, {"formula": "InCl3", "space_group": "C2/m", "share_of_atoms": 0.333, "formation_energy_eV_per_atom": -1.461, "structure_is_by_analogy": true}], "energy_above_that_mixture_meV_per_atom": 27}, "notes_on_the_results": {"notes": ["DFT reaches this structure both by itself and after a learned potential has taken the relaxation's first steps. No distortion of lower symmetry was looked for, except any that an order of spins or orbitals brings, so the crystal may be unstable against one.", "Through its 6 Cl, each Ag shares edges with 4 Ag and 2 In. Through its 6 Cl, In shares edges with 6 Ag.", "The strongest bonds, judged by their lengths, form layers, and the shortest contact between those is Cl–Cl at 3.49 Å.", "The magnetic order is undecided, since the lowest states are too close to rank with confidence."]}, "run_times": {"relaxation_and_ground_state": ["The learned potential PET-MAD, first guess at the structure, which DFT may not use (12 atoms): 16 s on 4 vCPUs (AMD EPYC).", "r²SCAN+rVV10 single point, 14 runs: from 16 s (12 atoms, 30 k-points, spin-polarised) to 82 s (12 atoms, 60 k-points, spin-polarised, light settings) on 4 vCPUs, summing to 8.5 min.", "r²SCAN+rVV10 single point, 6 runs (spin-polarised, light settings): from 4 s (12 atoms, 72 k-points) to 48 s (24 atoms, 50 k-points) on 16 vCPUs, summing to 2.3 min.", "r²SCAN+rVV10 single point, 3 runs (24 atoms, spin-polarised, light settings): from 3 s to 3 s (both of those: 48 k-points) on one H100 GPU, summing to 9 s.", "r²SCAN+rVV10 relaxation, 3 runs (spin-polarised): from 4 s (12 atoms, 336 k-points, 2 steps) to 8 s (24 atoms, 192 k-points, 5 steps) on one H100 GPU, summing to 19 s.", "r²SCAN+rVV10 relaxation, 4 runs (spin-polarised): from 13 s (12 atoms, 48 k-points, 7 steps) to 2.0 min (24 atoms, 192 k-points, 10 steps) on 16 vCPUs, summing to 4.4 min.", "r²SCAN+rVV10 relaxation (12 atoms, 60 k-points, spin-polarised, 2 steps): 22 s on 4 vCPUs (Intel Xeon 6975P-C).", "r²SCAN+rVV10 single point with band energies (12 atoms, 384 k-points, bands at 260 k-points, spin-polarised): 70 s on 16 vCPUs (Intel Xeon).", "Together these used 2.7 vCPU-hours and 28 s of an H100."]}}